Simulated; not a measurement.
{"formula": "Ti3TaNb", "space_group": "C2/m", "property": "relaxed structure and formation energy", "method": {"name": "r²SCAN", "program": "dft", "known_error": "On alloys and other crystals with few anions or none in our tests, it missed measured formation enthalpies by 0.05 eV per atom and volumes by 1.5% on average. Its competing phases and elements may have used any of our builds. Put on one zero, their energies agreed within 0.13 meV per atom in nine of ten, but about one magnetic run in fifty ended in another state."}, "notes": ["The values with spin–orbit coupling rest on a further run, with no atom moved and the spins started along c. All the others leave it out.", "The hull is built from a list of measured and predicted phases of these elements, in the same method. Most of those were relaxed by a learned potential and then loosely by DFT, which in a few left the potential's cell as it was.", "In our tests the cohesive energies of 22 transition metals missed by 0.4 eV per atom on average, and a compound carries its elements' errors in proportion.", "The states at the Fermi level are averaged over about 0.1 eV.", "A label such as Ti1 counts that element's sites, in the structure's order.", "The formation energy is relative to ω-Ti (lower in r²SCAN than its usual form), bcc Ta and bcc Nb.", "Our list of phases has no other structure of this formula, so none was compared."], "caution": "Some of these results are doubtful; see the notes after them.", "values": {"formation_energy_eV_per_atom": 0.067, "energy_above_hull_meV_per_atom": 70, "cohesive_energy_eV_per_atom": 5.62, "band_gap_eV": 0.0, "states_at_fermi_level_per_eV_per_atom": 1.2, "unenhanced_sommerfeld_coefficient_mJ_per_K2_per_mol_of_atoms": 2.82, "density_g_per_cm3": 7.87, "volume_Å3_per_atom": 17.62, "magnetic_order": "antiferromagnetic", "kind_of_order_is_decided_in_this_method": false, "net_moment_μB_per_formula_unit": 0.0, "formation_energy_with_spin_orbit_eV_per_atom": 0.065, "band_gap_with_spin_orbit_eV": 0.0, "states_at_fermi_level_with_spin_orbit_per_eV_per_atom": 1.2, "dimensions_of_bonding": 3, "is_polar": false, "nearest_neighbours_Å": {"Ti–Nb": 2.76, "Ti–Ti": 2.79, "Ta–Nb": 2.8}, "neighbours": {"Ti1": "4 Nb (2 at 2.76 and 2 at 2.87 Å), 7 Ti (5 at 2.79 to 2.95 and 2 at 3.36 Å) and 1 Ta at 3.06 Å", "Ti2": "6 Ti (4 at 2.81 and 2 at 3.36 Å), 4 Ta (2 at 2.87, 1 at 3.02 and 1 at 3.43 Å) and 3 Nb (2 at 2.92 and 1 at 3.07 Å)", "Ti3": "9 Ti at 2.79 to 3.36 Å, 3 Ta (2 at 2.93 and 1 at 3.50 Å) and 2 Nb at 3.02 and 3.44 Å", "Ta": "2 Nb at 2.80 Å, 4 Ta (2 at 2.80 and 2 at 3.36 Å) and 8 Ti (6 at 2.87 to 3.06 and 2 at 3.43 to 3.50 Å)", "Nb": "9 Ti at 2.76 to 3.44 Å, 2 Ta at 2.80 Å and 3 Nb (2 at 3.36 and 1 at 3.47 Å)"}, "lowest_mixture_of_other_formulas": [{"formula": "Ti", "share_of_atoms": 0.6}, {"formula": "Ta2Nb3", "space_group": "C2/m", "share_of_atoms": 0.333, "formation_energy_eV_per_atom": -0.005, "structure_is_by_analogy": true}, {"formula": "Ta", "space_group": "P-42_1m", "share_of_atoms": 0.067, "formation_energy_eV_per_atom": -0.01, "lies_below_the_elements_reference": true, "structure_is_from": "the Materials Project"}], "energy_above_that_mixture_meV_per_atom": 70}, "structure": {"cell": {"a": 16.877, "b": 3.357, "c": 6.441, "beta": 105.06}, "sites": [["Ti", "4i", 0.007, 0, 0.2287], ["Ti", "4i", 0.2063, 0, 0.8347], ["Ti", "4i", 0.4075, 0, 0.4419], ["Ta", "4i", 0.1945, 0, 0.359], ["Nb", "4i", 0.3947, 0, 0.9658]], "relaxed_in": "r²SCAN", "before_relaxation": {"source": "a calculated one from the Alexandria database", "space_group": "C2/m", "cell": {"a": 16.738, "b": 3.316, "c": 6.502, "beta": 102.98}, "sites": [["Ti", "4i", 0.0041, 0, 0.2248], ["Ti", "4i", 0.2045, 0, 0.8375], ["Ti", "4i", 0.4084, 0, 0.4488], ["Ta", "4i", 0.1955, 0, 0.3573], ["Nb", "4i", 0.3943, 0, 0.9617]]}}, "notes_on_the_results": {"notes": ["DFT reaches this structure both by itself and after a learned potential has taken the relaxation's first steps. No distortion of lower symmetry was looked for, except any that an order of spins or orbitals brings, so the crystal may be unstable against one.", "The magnetic order is undecided, since the lowest states are too close to rank with confidence. Only some starts reach its moments, and DFT often gives such a metal moments that the real one lacks, so this one's may not be real."]}, "run_times": {"relaxation_and_ground_state": ["The learned potential PET-MAD, first guess at the structure, which DFT may not use (10 atoms): 16 s on 4 vCPUs (AMD EPYC).", "r²SCAN single point, 8 runs (10 atoms): from 14 s (225 k-points, light settings) to 33 s (60 k-points, spin-polarised) on 4 vCPUs (AMD EPYC), summing to 2.6 min.", "r²SCAN single point, 39 runs: from 7 s (10 atoms, 225 k-points, spin-polarised, light settings) to 1.9 min (20 atoms, 144 k-points, spin-polarised, light settings) on 16 vCPUs (AMD EPYC), summing to 19 min.", "r²SCAN relaxation, 7 runs: from 17 s (10 atoms, 240 k-points, 6 steps) to 64 s (20 atoms, 120 k-points, spin-polarised, 8 steps) on 16 vCPUs (AMD EPYC), summing to 4.2 min.", "r²SCAN single point with band energies (20 atoms, 288 k-points, bands at 193 k-points, spin-polarised): 93 s on 16 vCPUs (AMD EPYC).", "r²SCAN single point with density of states (20 atoms, 70 k-points, 560-point k-mesh for the density of states, spin-polarised): 45 s on 16 vCPUs (AMD EPYC).", "r²SCAN+SOC single point with density of states (20 atoms, 70 k-points, 560-point k-mesh for the density of states): 3.4 min on 16 vCPUs (AMD EPYC).", "Together these used 7.9 vCPU-hours."]}}